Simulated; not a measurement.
{"material": "Pm-3m FeCo(110) on P4₂/mnm RuO₂(100)", "family": "joints between two conductors", "design": {"substrate": "RuO2", "film": "FeCo", "fit": 1}, "method": "One abrupt interface between two stoichiometric slabs in vacuum, at 0 K, with the film strained to the substrate. Indices are on the axes of each space group's standard setting. Each crystal was relaxed beforehand in r²SCAN+rVV10 in VASP. The learned potential PET-MAD ranked its faces and endings, and with D3 chose the arrangement, and but for magnetic metals and some other magnets set the film's thinning and inner displacements and each slab's far face, which DFT holds as they are. r²SCAN+rVV10 in our DFT code (PAW, 480 eV, dipole correction) relaxed up to 6 Å on each side of the interface, and the same atoms of each slab alone, for up to three pairs of endings. The values are those of the pair with the highest work of separation less the cost of its two cuts, which is the potential's less what the bare slabs gain in DFT. RuO₂, which isn't taken to be a magnet, has no spin as a bare slab in those relaxations. Where that lowers it, the joined cell is also started from the lowest slab's spins, in both directions. Each cell's lowest state counts, and those single points give the energies and the levels.", "check_against_measurements": {"summary": "The works were compared with published values for 30 pairs. The 6 pairs of solid elements, whose values rest on estimated surface energies, were 0.27 J/m² off (root mean square), but the 24 of a metal on a carbide, nitride or boride, mostly measured as liquid drops and then raised by 28% (the median by which the solid metals' calculated surface energies exceed their liquids' measured surface tensions), were 1.3 J/m² too high on average, and their differences hardly beat predicting none (1.15 against 1.26 J/m²). The work functions of 41 faces, nearly all of elements, were 0.31 eV off, and 0.11 eV too low on average. Works between other compounds, and the distance, are unchecked. About a fifth of the library was added after this comparison: most of its magnets, ordered alloys and semimetals, every crystal of over 24 atoms, and those with Pr, Nd or a noble gas.", "properties": {"work of separation": {"bar": "missed, with an error in a change of 1.18 J/m², against a bar of 0.45 and 1.44 for predicting no change", "least_change_taken_as_resolved": "1.45 J/m²"}, "contact potential": {"bar": "missed, with an error in a change of 0.41 eV, against a bar of 0.30 and 0.82 for predicting no change", "least_change_taken_as_resolved": "0.45 eV"}}}, "warnings": ["Nothing tests how far the two crystals would react in time, or whether this interface could be grown. Other faces, endings or oxygen contents can give very different values."], "caution": "Some of these results are doubtful; see the notes after them.", "substrate": {"formula": "RuO2", "space_group": "P4_2/mnm", "lattice_lengths_A": [4.469, 4.469, 3.11], "face": "(100)", "cells_in_the_ending": 1, "outer_planes_before_relaxing": "O, Ru at 0.9 Å, O at 1.7 Å, O at 2.2 Å", "on_the_relaxed_bare_face": "each element's outermost atom lies at a depth of 0.0 Å for O and 0.9 Å for Ru", "bare_work_function_eV": null}, "film": {"formula": "FeCo", "space_group": "Pm-3m", "lattice_lengths_A": [2.828, 2.828, 2.828], "face": "(110)", "cells_in_the_ending": 1, "outer_planes_before_relaxing": "FeCo, FeCo at 2.0 Å", "on_the_relaxed_bare_face": "each element's outermost atom lies at a depth of 0.0 Å for Fe and 0.2 Å for Co", "note": "The lattice lengths are the unstrained crystal's, and the bare levels the strained film's.", "bare_work_function_eV": 5.19}, "fit": "4 cells of FeCo(110) on 3 of RuO₂(100), with [001] along [01-1], in 41.7 Å² and 102 atoms; the film is strained by −3.2% and −4.8% in the plane and +4.4% along its normal", "values": {"work_of_separation_J_per_m2": 3.08, "shortest_distance_across_A": 1.9, "contact_potential_eV": null}, "standard_errors": {}, "definitions": {"work_of_separation_J_per_m2": "The energy to part the interface into two relaxed slabs, with the film still strained.", "shortest_distance_across_A": "The shortest distance between an atom of the substrate and one of the film.", "contact_potential_eV": "The film's work function less the substrate's, on the bare faces that join."}, "search": ["the learned potential PET-MAD, with D3's dispersion, relaxed 32 placings, and has a work of separation of 3.76 J/m² for this one", "RuO₂ ends, before relaxing and in one cell of its face, in O, Ru at 0.9 Å, O at 1.7 Å, O at 2.2 Å", "FeCo ends, before relaxing and in one cell of its face, in FeCo, FeCo at 2.0 Å", "the potential has no spin, and was given Cr in place of Fe and Ni in place of Co", "in the search, ferromagnetic FeCo kept its bulk's structure throughout"], "other_endings": [], "bonding": "shortest distance across 1.90 Å (Fe–O, the film's atom first); contacts within 1.17 times their covalent radii and 0.7 Å of both atoms' shortest: Fe–O 12.0 per nm² at 1.90–2.27 Å, Co–O 9.6 per nm² at 1.98–2.01 Å, Fe–Ru 2.4 per nm² at 2.40 Å, Co–Ru 4.8 per nm² at 2.56–2.58 Å", "structure": {"cell_A": [[3.11, 4.469, 0.0], [-6.22, 4.469, 0.0], [0.0, 0.0, 38.4]], "symbols": "O Ru O O Ru O O Ru O O Ru O O Ru O O Ru O O Ru O O Ru O O Ru O O Ru O O Ru O O Ru O O Ru O O Ru O O Ru O O Ru O O Ru O O Ru O Fe Co Fe Co Fe Co Fe Co Fe Co Fe Co Fe Co Fe Co Fe Co Fe Co Fe Co Fe Co Fe Co Fe Co Fe Co Fe Co Fe Co Fe Co Fe Co Fe Co Fe Co Fe Co Fe Co Fe Co", "substrate_atoms": 54, "positions_from_the_learned_potential_A": [[-3.11, 6.06, 6.81], [-1.56, 6.63, 7.73], [-3.11, 7.6, 8.58], [-1.55, 5.34, 9.11], [-3.11, 4.47, 9.98], [-4.66, 3.6, 10.84], [-3.11, 5.84, 11.35], [-1.56, 6.7, 12.22], [-3.11, 7.57, 13.09], [-1.56, 5.34, 13.58], [-3.11, 4.47, 14.45], [-4.67, 3.61, 15.3], [-3.12, 5.84, 15.84], [-1.57, 6.73, 16.69], [-3.1, 7.66, 17.57], [-1.61, 5.39, 18.11], [-3.13, 4.44, 18.92], [-1.23, 7.4, 19.89], [-0.0, 1.59, 6.81], [-4.67, 6.63, 7.73], [0.0, 3.13, 8.58], [-4.67, 5.34, 9.11], [0.0, 0.01, 9.98], [1.56, 3.6, 10.84], [0.0, 1.37, 11.35], [1.56, 2.23, 12.22], [-0.0, 3.1, 13.09], [-4.67, 5.34, 13.58], [0.0, 0.01, 14.45], [1.56, 3.61, 15.3], [0.01, 1.36, 15.85], [1.57, 2.28, 16.7], [-0.0, 3.15, 17.49], [-4.64, 5.46, 18.18], [0.03, 0.13, 18.92], [1.57, 3.47, 19.89], [-0.0, 6.06, 6.81], [-1.56, 2.16, 7.73], [-3.11, 3.13, 8.58], [1.56, 5.34, 9.11], [0.0, 4.47, 9.98], [-1.55, 3.6, 10.84], [0.0, 5.84, 11.35], [-1.56, 2.23, 12.22], [-3.11, 3.1, 13.09], [1.56, 5.34, 13.58], [-0.0, 4.47, 14.45], [-1.56, 3.59, 15.3], [-0.01, 5.82, 15.84], [-1.55, 2.24, 16.69], [-3.11, 3.16, 17.46], [1.51, 5.42, 18.17], [-0.08, 4.47, 18.89], [-1.59, 3.3, 19.68], [1.32, 5.46, 31.59], [-2.56, 3.23, 31.59], [-0.23, 6.58, 29.51], [-1.01, 2.11, 29.51], [1.32, 5.46, 27.42], [-2.56, 3.23, 27.42], [-0.23, 6.58, 25.33], [-1.01, 2.11, 25.33], [1.32, 5.46, 23.24], [-2.56, 3.23, 23.24], [-0.23, 6.58, 21.16], [-1.01, 2.11, 21.16], [-1.79, 7.7, 31.59], [0.55, 0.99, 31.59], [2.88, 4.34, 29.51], [-4.12, 4.34, 29.51], [-1.79, 7.7, 27.42], [0.55, 0.99, 27.42], [2.88, 4.34, 25.33], [-4.12, 4.34, 25.33], [-1.79, 7.7, 23.24], [0.55, 0.99, 23.24], [2.88, 4.34, 21.16], [-4.12, 4.34, 21.16], [-0.23, 3.23, 31.59], [-1.01, 5.46, 31.59], [-1.79, 4.34, 29.51], [0.55, 4.34, 29.51], [-0.23, 3.23, 27.42], [-1.01, 5.46, 27.42], [-1.79, 4.34, 25.33], [0.55, 4.34, 25.33], [-0.23, 3.23, 23.24], [-1.01, 5.46, 23.24], [-1.79, 4.34, 21.16], [0.55, 4.34, 21.16], [-3.34, 5.46, 31.59], [2.1, 3.23, 31.59], [1.32, 2.11, 29.51], [-2.56, 6.58, 29.51], [-3.34, 5.46, 27.42], [2.1, 3.23, 27.42], [1.32, 2.11, 25.33], [-2.56, 6.58, 25.33], [-3.34, 5.46, 23.24], [2.1, 3.23, 23.24], [1.32, 2.11, 21.16], [-2.56, 6.58, 21.16]], "relaxed_positions_A": [[-3.11, 6.06, 6.81], [-1.56, 6.63, 7.73], [-3.11, 7.6, 8.58], [-1.55, 5.34, 9.11], [-3.11, 4.47, 9.98], [-4.66, 3.6, 10.84], [-3.11, 5.84, 11.35], [-1.56, 6.7, 12.22], [-3.11, 7.57, 13.09], [-1.56, 5.34, 13.58], [-3.11, 4.45, 14.46], [-4.67, 3.58, 15.33], [-3.11, 5.81, 15.83], [-1.56, 6.69, 16.71], [-3.11, 7.58, 17.56], [-1.58, 5.35, 18.13], [-3.12, 4.44, 18.93], [-1.53, 7.71, 19.9], [-0.0, 1.59, 6.81], [-4.67, 6.63, 7.73], [0.0, 3.13, 8.58], [-4.67, 5.34, 9.11], [0.0, 0.01, 9.98], [1.56, 3.6, 10.84], [0.0, 1.37, 11.35], [1.56, 2.23, 12.22], [0.0, 3.1, 13.09], [-4.67, 5.34, 13.58], [0.0, -0.01, 14.45], [1.56, 3.59, 15.32], [0.0, 1.34, 15.84], [1.56, 2.25, 16.69], [0.01, 3.11, 17.52], [-4.64, 5.41, 18.13], [0.04, 0.05, 18.86], [1.6, 3.53, 19.85], [-0.0, 6.06, 6.81], [-1.56, 2.16, 7.73], [-3.11, 3.13, 8.58], [1.56, 5.34, 9.11], [0.0, 4.47, 9.98], [-1.55, 3.6, 10.84], [0.0, 5.84, 11.35], [-1.56, 2.23, 12.22], [-3.11, 3.1, 13.09], [1.56, 5.34, 13.58], [-0.0, 4.46, 14.46], [-1.56, 3.58, 15.33], [-0.01, 5.8, 15.85], [-1.56, 2.23, 16.71], [-3.12, 3.1, 17.55], [1.55, 5.4, 18.15], [-0.03, 4.44, 18.92], [-1.57, 3.23, 19.76], [1.45, 5.53, 31.55], [-2.44, 3.3, 31.55], [-0.11, 6.65, 29.46], [-0.88, 2.18, 29.46], [1.45, 5.53, 27.37], [-2.44, 3.3, 27.37], [-0.1, 6.65, 25.32], [-0.89, 2.18, 25.33], [1.45, 5.54, 23.27], [-2.45, 3.29, 23.26], [-0.09, 6.62, 20.92], [-0.87, 2.15, 21.3], [-1.66, 7.76, 31.55], [0.67, 1.06, 31.55], [3.0, 4.41, 29.46], [-3.99, 4.41, 29.46], [-1.66, 7.76, 27.37], [0.67, 1.06, 27.37], [3.0, 4.41, 25.33], [-3.99, 4.41, 25.34], [-1.66, 7.76, 23.32], [0.68, 1.06, 23.3], [2.98, 4.42, 21.26], [-4.02, 4.42, 21.35], [-0.11, 3.3, 31.55], [-0.88, 5.53, 31.55], [-1.66, 4.41, 29.46], [0.67, 4.41, 29.46], [-0.11, 3.3, 27.37], [-0.88, 5.53, 27.37], [-1.66, 4.41, 25.32], [0.67, 4.41, 25.33], [-0.11, 3.29, 23.28], [-0.87, 5.54, 23.27], [-1.64, 4.45, 21.21], [0.67, 4.43, 21.38], [-3.22, 5.53, 31.55], [2.23, 3.3, 31.55], [1.45, 2.18, 29.46], [-2.44, 6.65, 29.46], [-3.22, 5.53, 27.37], [2.23, 3.3, 27.37], [1.45, 2.18, 25.34], [-2.44, 6.64, 25.34], [-3.21, 5.53, 23.3], [2.22, 3.28, 23.31], [1.46, 2.13, 21.13], [-2.4, 6.64, 21.36]], "largest_force_eV_per_A": 0.064}, "spins_of_the_non_magnet": ["from parallel spins, RuO₂'s bare slab keeps up to 1.3 µB on Ru, by Hirshfeld's partition, and 2.9 µB in all, and lies 0.23 J/m² below its state with no spin", "from that slab's spins, the joined cell gains 0.05 J/m²"], "notes_on_the_results": {"warnings": ["The atoms weren't relaxed again with those spins, and only a few collinear starts were tried. r²SCAN often favours magnetism too much, and the real crystal may have none.", "These values can't be compared with those of a calculation that gives RuO₂ no spin.", "The comparison with measurements was made on an earlier build than these single points, and wasn't repeated on theirs."], "why_null": "Values of bare_work_function_eV and contact_potential_eV that aren't known to be sound are left out."}, "run_times": ["structure search with the learned potential PET-MAD and D3 (102 atoms): 282 s on 16 vCPUs (AMD EPYC).", "r²SCAN+rVV10 relaxation of a slab in our DFT code (102 atoms): 15,609 s on 16 vCPUs (Intel Xeon).", "r²SCAN+rVV10 relaxation of a slab in our DFT code, 3 runs (48 to 102 atoms): 42 to 3,069 s each on 16 vCPUs (Intel Xeon).", "r²SCAN+rVV10 single point of a slab in our DFT code, 3 runs (48 to 102 atoms): 72 to 2,019 s each on 16 vCPUs (Intel Xeon).", "r²SCAN+rVV10 single point of a slab in our DFT code (54 atoms): 46 s on 8 vCPUs (AMD EPYC).", "r²SCAN+rVV10 single point of a slab, with spin, in our DFT code, 3 runs (48 to 54 atoms): 184 to 333 s each on 16 vCPUs (AMD EPYC, Intel Xeon).", "r²SCAN+rVV10 single point of a slab, with spin, in our DFT code, 3 runs (102 atoms): 559 to 1,218 s each on 32 vCPUs (Intel Xeon)."]}